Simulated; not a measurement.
{"formula": "K17Fe5O16", "space_group": "Cm", "property": "surface energy and band edges", "of": {"face": "(0 0 1)", "terminations": ["half a plane of K, with K at 0.66 Å beneath it as cut", "half a plane of K, with 4 K at 0.08 Å beneath it as cut"]}, "method": {"name": "r²SCAN+U (U = 2.5 eV on Fe) on a slab, with HSE06 for the band edges that are marked so", "program": "dft"}, "notes": ["The cut leaves half of one plane on each side, and a face that ends in a whole plane can have very different values.", "The cut breaks 17.5 K–O (2.61 to 3.17 Å) and 1.7 Fe–O (1.87 Å) bonds per nm², for the two new faces together.", "The slab's two sides differ, so its energy and stress are their means, and any pair of numbers is in the order of the terminations.", "With a U, the d or f electrons at a face may have several states, and no other was sought.", "The slab is bare and stoichiometric. A learned potential (PET-OMat) chose its cut and starting positions, from which r²SCAN+U relaxed it, with its middle held.", "The remaining notes are on the crystal's structure and ground state.", "In our tests on oxides, the gap in r²SCAN with a U missed measured ones by 0.5 eV on average, and was about as often too wide as too narrow.", "r²SCAN+U can choose the wrong magnetic order, or give one to a crystal that really has none."], "caution": "Some of these results are doubtful; see the notes after them.", "values": {"mean_surface_energy_J_per_m2": null, "ionisation_energy_eV": null, "electron_affinity_eV": null}, "structure": {"cell": {"a": 6.699, "b": 35.842, "c": 6.687, "beta": 119.23}, "sites": [["K", "2a", 0, 0, 0], ["K", "4b", -0.0013, 0.1683, 0.0214], ["K", "4b", 0.0394, 0.4533, 0.4156], ["K", "4b", 0.041, 0.3607, 0.4316], ["K", "4b", 0.0556, 0.2666, 0.4256], ["K", "4b", 0.4405, 0.2256, 0.873], ["K", "4b", 0.4521, 0.1376, 0.8875], ["K", "4b", 0.4548, 0.0459, 0.8734], ["K", "4b", 0.4949, 0.4158, 0.2922], ["Fe", "2a", 0.9972, 0, 0.4901], ["Fe", "4b", 0.4966, 0.4107, 0.8029], ["Fe", "4b", 0.4959, 0.3212, 0.4993], ["O", "2a", 0.2669, 0, 0.4728], ["O", "2a", 0.73, 0, 0.206], ["O", "4b", -0.0008, 0.1286, 0.6126], ["O", "4b", 0.2262, 0.3151, 0.2172], ["O", "4b", 0.2282, 0.4074, 0.8219], ["O", "4b", 0.2629, 0.0926, 0.0876], ["O", "4b", 0.2644, 0.1866, 0.4796], ["O", "4b", 0.497, 0.457, 0.6585], ["O", "4b", 0.4959, 0.2869, 0.7132]], "relaxed_in": "r²SCAN+U (U = 2.5 eV on Fe)", "starting_structure": "a calculated one from the Materials Project", "slab": {"atoms": 114, "thickness_A": 17.5, "surface_cell": {"a": 6.7, "b": 18.23, "gamma": 79.4}}}, "ground_state": {"method": "r²SCAN+U", "program": "dft", "energy_above_hull_meV_per_atom": 0, "magnetic_order": "ferrimagnetic", "kind_of_order_is_decided_in_this_method": false}, "notes_on_the_results": {"notes": ["The slab, or the cell that it's set against, may not have kept the crystal's state of spins and orbitals, since the slab has under a quarter of that cell's gap. So its figures are unreliable, and none is given as a value.", "The remaining notes are on the crystal's structure and ground state.", "The magnetic order is undecided, since the lowest states are too close to rank with confidence."], "on_the_method": {"known_error": "None applies, since it gives no value."}}, "run_times": {"this_property": ["The learned potential PET-OMat, first guess at the structure, which DFT may not use (38 atoms): 17 s on 4 vCPUs (Intel Xeon).", "The learned potential PET-OMat, screening and relaxations of candidate slabs, 4 runs: from 1.8 min (at most 96 atoms, 1 face) to 9.8 min (at most 200 atoms, 10 faces) on 16 vCPUs (AMD EPYC), summing to 22 min.", "r²SCAN+U relaxation in a fixed cell, 9 runs (spin-polarised, cell with vacuum): from 52 s (38 atoms, 9 k-points, 5 steps) to 19 min (76 atoms, 12 k-points, 5 steps) on 16 vCPUs, summing to 75 min.", "r²SCAN+U relaxation in a fixed cell (114 atoms, 12 k-points, spin-polarised, cell with vacuum, 10 steps): 22 min on 32 vCPUs (Intel Xeon).", "r²SCAN+U single point, 19 runs (spin-polarised): from 33 s (38 atoms, 45 k-points) to 24 min (76 atoms, 27 k-points, cell with vacuum) on 16 vCPUs, summing to 2.4 h.", "r²SCAN+U single point (38 atoms, 4 k-points, spin-polarised, cell with vacuum): 70 s on 4 vCPUs (Intel Xeon).", "r²SCAN+U single point, 5 runs (114 atoms, 27 k-points, spin-polarised, cell with vacuum): 13 to 36 min each on 32 vCPUs (Intel Xeon), summing to 2.1 h.", "r²SCAN+U single point with band energies, 3 runs (spin-polarised): from 12 s (38 atoms, 9 k-points, bands at 1 k-point) to 14 min (114 atoms, 10 k-points, bands at 11 k-points, cell with vacuum) on 16 vCPUs, summing to 20 min.", "r²SCAN+U single point with band energies, 2 runs (114 atoms, 27 k-points, bands at 11 k-points, spin-polarised, cell with vacuum): 14 to 34 min each on 32 vCPUs (Intel Xeon).", "HSE06 single point with band energies (38 atoms, 9 k-points, bands at 4 k-points, spin-polarised): 93 s on 32 vCPUs (Intel Xeon).", "HSE06 single point (38 atoms, 4 k-points, spin-polarised, cell with vacuum): 43 s on 16 vCPUs (AMD EPYC).", "HSE06 single point, 2 runs (76 atoms, 6 k-points, spin-polarised, cell with vacuum): 11 to 19 min each on 32 vCPUs (Intel Xeon).", "Together these used 190 vCPU-hours.", "These runs were for 5 cuts of its faces together."]}}